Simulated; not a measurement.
{"series": "surface segregation, as the crystal changes (dopant: C; face: (001)-2×1; cover: H)", "what_changes": "the crystal", "about": "These values are gathered from the members' own records, and the series may have further members that aren't given here. A pair of members is compared in the methods that have both. The methods disagree on it if two put it in opposite orders, each by more than any stated margin, and it's otherwise too close to tell if one is within that margin. Signs are counted likewise. A percentage is null where the mean size is within the margin. Agreement between methods doesn't show that they're right.", "quantities": [{"quantity": "the segregation energy from a deep layer to the lowest site in the outermost layer of the atoms that it replaces, with any cover left in place, in eV", "methods_and_checks": ["Plane-wave PAW DFT on slabs in the DFT code, with no zero-point terms. The structures were relaxed with r²SCAN+rVV10, and any other method is a single point on those. This sort of step missed our check against measurements. Against 6 measured segregation enthalpies on Si(001) and Ge(001), r²SCAN+rVV10 was off by 0.29 eV on average (53% of their mean size), and too low in 4. On the same structures the error was 0.30 eV (53%) in HSE06-D3(BJ), 0.26 eV (47%) in rev-vdW-DF2, 0.28 eV (51%) in RPBE. Of 9 differences over 0.3 eV between those cases, r²SCAN+rVV10 had the right sign in 8, and was off by 0.39 eV (72%) on average. The references are all one laboratory's, from growth that may not have reached equilibrium, and no compound was checked. RPBE has no dispersion term, so can put a state that dispersion binds, as it does a large adsorbed molecule, far too high. The methods' agreement is therefore also counted without it. "], "members": [{"member": "Ge, in a cell of four dimers", "r²SCAN+rVV10": -1.28, "HSE06-D3(BJ)": -1.38, "rev-vdW-DF2": -1.2, "RPBE": -1.28}, {"member": "Si", "r²SCAN+rVV10": -0.94, "HSE06-D3(BJ)": -1.01, "rev-vdW-DF2": -0.85, "RPBE": -0.96, "ωB97M-V": -0.87}], "agreement": {"margin": 0.03, "all methods but RPBE": {"on_each_member's_sign": {"agree": 2, "disagree": 0}, "on_each_pair's_order": {"agree": 1, "disagree": 0}}, "all methods": {"on_each_member's_sign": {"agree": 2, "disagree": 0}, "on_each_pair's_order": {"agree": 1, "disagree": 0}}, "HSE06-D3(BJ) against r²SCAN+rVV10": {"on_each_member's_sign": {"agree": 2, "disagree": 0}, "on_each_pair's_order": {"agree": 1, "disagree": 0}, "mean_difference": -0.085, "mean_absolute_difference_as_percent_of_the_mean_size": 7.7, "mean_absolute_difference_in_changes_between_members_as_percent_of_their_mean_size": 8.8}, "rev-vdW-DF2 against r²SCAN+rVV10": {"on_each_member's_sign": {"agree": 2, "disagree": 0}, "on_each_pair's_order": {"agree": 1, "disagree": 0}, "mean_difference": 0.085, "mean_absolute_difference_as_percent_of_the_mean_size": 7.7, "mean_absolute_difference_in_changes_between_members_as_percent_of_their_mean_size": 2.9}, "RPBE against r²SCAN+rVV10": {"on_each_member's_sign": {"agree": 2, "disagree": 0}, "on_each_pair's_order": {"agree": 1, "disagree": 0}, "mean_difference": -0.01, "mean_absolute_difference_as_percent_of_the_mean_size": 0.9, "mean_absolute_difference_in_changes_between_members_as_percent_of_their_mean_size": 5.9}}}, {"quantity": "the segregation energy from a deep layer to the lowest site in the second outermost layer of the atoms that it replaces, with any cover left in place, in eV", "methods_and_checks": ["Plane-wave PAW DFT on slabs in the DFT code, with no zero-point terms. The structures were relaxed with r²SCAN+rVV10, and any other method is a single point on those. This sort of step missed our check against measurements. Against 6 measured segregation enthalpies on Si(001) and Ge(001), r²SCAN+rVV10 was off by 0.29 eV on average (53% of their mean size), and too low in 4. On the same structures the error was 0.30 eV (53%) in HSE06-D3(BJ), 0.26 eV (47%) in rev-vdW-DF2, 0.28 eV (51%) in RPBE. Of 9 differences over 0.3 eV between those cases, r²SCAN+rVV10 had the right sign in 8, and was off by 0.39 eV (72%) on average. The references are all one laboratory's, from growth that may not have reached equilibrium, and no compound was checked. RPBE has no dispersion term, so can put a state that dispersion binds, as it does a large adsorbed molecule, far too high. The methods' agreement is therefore also counted without it. "], "members": [{"member": "Ge, in a cell of four dimers", "r²SCAN+rVV10": -0.35, "HSE06-D3(BJ)": -0.4, "rev-vdW-DF2": -0.37, "RPBE": -0.41}, {"member": "Si", "r²SCAN+rVV10": -0.49, "HSE06-D3(BJ)": -0.51, "rev-vdW-DF2": -0.46, "RPBE": -0.49, "ωB97M-V": -0.48}], "agreement": {"margin": 0.03, "all methods but RPBE": {"on_each_member's_sign": {"agree": 2, "disagree": 0}, "on_each_pair's_order": {"agree": 1, "disagree": 0}}, "all methods": {"on_each_member's_sign": {"agree": 2, "disagree": 0}, "on_each_pair's_order": {"agree": 1, "disagree": 0}}, "HSE06-D3(BJ) against r²SCAN+rVV10": {"on_each_member's_sign": {"agree": 2, "disagree": 0}, "on_each_pair's_order": {"agree": 1, "disagree": 0}, "mean_difference": -0.035, "mean_absolute_difference_as_percent_of_the_mean_size": 8.3, "mean_absolute_difference_in_changes_between_members_as_percent_of_their_mean_size": 21.4}, "rev-vdW-DF2 against r²SCAN+rVV10": {"on_each_member's_sign": {"agree": 2, "disagree": 0}, "on_each_pair's_order": {"agree": 1, "disagree": 0}, "mean_difference": 0.005, "mean_absolute_difference_as_percent_of_the_mean_size": 6.0, "mean_absolute_difference_in_changes_between_members_as_percent_of_their_mean_size": 35.7}, "RPBE against r²SCAN+rVV10": {"on_each_member's_sign": {"agree": 2, "disagree": 0}, "on_each_pair's_order": {"agree": 1, "disagree": 0}, "mean_difference": -0.03, "mean_absolute_difference_as_percent_of_the_mean_size": 7.1, "mean_absolute_difference_in_changes_between_members_as_percent_of_their_mean_size": 42.9}}}]}